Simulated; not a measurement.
{"step": "HfNBr3* + H* → HfNBr2* + HBr*", "face": "HfN(100)", "about": "Part of a network of reactions for the thermal atomic layer deposition of HfN on itself. The slab was cut from the crystal at rev-vdW-DF2's lattice (a = 4.529 Å), and is 6.9 Å thick, with its lowest 50% of atoms held and Hf and N outermost. In rev-vdW-DF2 it had the lowest surface energy of 6 endings with the film's own formula, of 6 low-index faces that aren't polar, each in its smallest cell. In rev-vdW-DF2's tests of this slab with Cl, CO and an adatom, a finer k-mesh than the energies' moved an energy of adsorption by up to 0.02 eV (1.1%), a wider cell (where the site was the same) by 0.01 eV (0.6%), and more held layers by 0.07 eV (3.0%), where the percentages are of those energies' mean size. Its low work function can bring the program's warning of density in the vacuum, but 7.5 Å more vacuum moved the energies of NH₃, NH₂ and Br by at most 0.001 eV (0.1% of their binding). Vibrations are taken on a rigid slab, so by the reduced mass the stretch of a bond to one of its N, other than H's, can be a quarter or more too low.", "method": "Plane-wave PAW DFT in our DFT code. rev-vdW-DF2 made the structures and vibrations, from starts that learned potentials proposed, and r²SCAN+rVV10, optB88-vdW and RPBE are single points on those structures. optB88-vdW is close kin to rev-vdW-DF2, so their agreement shows little, and RPBE has no dispersion, so it binds large fragments too weakly. A star marks what is adsorbed. Each fragment is alone in its cell on a clean face, where a film that grows is crowded and rough. Energies are electronic, with no zero-point energy unless they say so. The slab is Hf40N40, with its lowest 40 atoms held, in a cell of 1.03 nm² by 22.5 Å, with a dipole correction. Its k-mesh is 2×2 shifted for structures and 3×3 for energies, which are extrapolated from a Gaussian smearing of 0.2 eV. Each energy had a search for lower electronic states. rev-vdW-DF2's also tested for a magnet, and the other methods have spin only where it found one. Wavenumbers are with the slab held still, so by the reduced mass the stretch of a bond to one of its atoms is too low, by up to about half where that atom is much the lighter. Reactants and products are each at their lowest found, and apart, from runs that aren't among those timed here. Atoms count as bonded within 1.22 times the sum of their covalent radii plus 0.1 Å, and hollows of different stacking aren't told apart.", "search": "The learned potential PET-MAD began 18 scans and 40 guesses with the bonds half made, and refined the lowest, which it also tried at 24 other places. Another learned potential climbed from 32 copies of the lowest tops. DFT tried 1 of the lowest paths, and a lower one may exist. Moves between sites and conformers are taken to be faster than the step. One calculator jumped between all these structures, which is the likely cause of any warning on its trajectory's energy.", "known_errors": ["Against 15 barriers of small molecules on Ru, Rh, Ir and NiAl, derived from measurements (three are those of functionals that match molecular beams, one of them RPBE), the mean absolute error was 0.41 eV (46% of the mean size) in rev-vdW-DF2, 0.50 (55%) in r²SCAN+rVV10, 0.35 (39%) in optB88-vdW and 0.16 (18%) in RPBE. On average rev-vdW-DF2 put the 7 from the gas 0.56 eV (77%) too low, the 5 splittings on the surface 0.29 eV (31%) too low and the 3 recombinations 0.28 eV (22%) too high. In rev-vdW-DF2, 29 differences between them of over 0.2 eV (0.87 on average) were 58% off, and 86% had the right sign. So rev-vdW-DF2 missed our pass mark (0.2 eV and 25%, with differences under 50% off and 85% right in sign). RPBE met it. Trends between faces are barely tested. No measured case had a halogen, a precursor or a large ligand, or was on Mo or a silicide.", "In all 26 whole reactions that were checked against tabulated enthalpies (of metal halides, carbonyls and RuO₄), all four methods put the way from the gaseous precursor to the film too far uphill, by a mean 1.6 to 1.9 eV a molecule (47% to 57% of the mean size). Their spread doesn't show this error, and how it's shared among the steps is unknown.", "A random 162 steps were searched again on PET-MAD alone, about three times as hard and from another seed. In rev-vdW-DF2 its top was over 0.1 eV lower (about 14% of a typical barrier) in 24, and that much higher in 11. Only 10 of the lower ones were converged saddles that lead to the products, and those were at most 0.5 eV lower.", "As a test of the program alone, VASP made r²SCAN+rVV10 single points on the same structures for 1099 steps of smaller fragments without spin. Its barriers differed from our DFT code's by a mean 0.004 eV (0.6% of their mean size), and by at most 0.03."], "outcome": "On the lowest proposed path DFT couldn't converge this step's saddle, so the barrier is only an estimate, which may be too high or too low. The top is no stationary point: DFT relaxed it with its reacting coordinates held where PET-MAD's path was highest, and with springs on any other bond within the adsorbate that was about to part. ", "in_rev-vdW-DF2": {"apart": {"HfNBr3*": "Hf to 4 Hf and 1 N; Br to 1 Hf (×3); N to 1 Hf", "H*": "H to 1 Hf", "HfNBr2*": "Hf to 4 Hf and 1 N; Br to 1 Hf (×2); N to 1 Hf"}, "at_the_top": {"bonds_to_the_slab_Å": {"Hf1–N(s)": [2.13], "Hf1–Hf(s)": [2.99, 3.27, 3.28, 3.47], "Br2–Hf(s)": [2.89], "Br3–Hf(s)": [2.84], "Br4–Hf(s)": [2.85], "N5–Hf(s)": [2.01]}, "own_bonds_Å": {"Hf1–Br3": 2.64, "Hf1–Br4": 2.64, "Hf1–N5": 1.86, "Br2–H6": 1.52}, "bader_charge_e": -0.98, "bader_charges_e": {"Hf1": 1.82, "Br2": -0.3, "Br3": -0.67, "Br4": -0.67, "N5": -1.36, "H6": 0.21}, "work_function_eV": {"clean": 2.87, "with_it": 3.65}, "d_band_centre_of_the_bonded_atoms_when_clean_eV": 1.44, "largest_move_of_a_slab_atom_Å": 0.3, "wavenumbers_cm-1": "160i 37 46 56 61 82 93 102 110 146 187 201 243 258 436 588 770 1604", "structure_Å": "Hf1 0.00 0.00 2.22; Br2 -0.27 4.90 2.72; Br3 -2.15 1.44 2.78; Br4 2.48 -0.72 2.78; N5 -0.82 -1.67 2.13; H6 -0.64 3.82 1.70; Hf(s) 2.19 -0.83 -0.06; Hf(s) -0.97 -1.91 0.14; Hf(s) 1.16 2.28 -0.11; Hf(s) -2.01 1.25 -0.05; N(s) 0.09 0.20 0.10; Hf(s) 0.11 5.28 -0.12"}}, "notes": ["HBr* has no energy, as it relaxed to Br* + H*."], "doubts": ["Some of these results are doubtful; see the notes after them."], "notes_on_the_results": {"doubts": ["No minimum was found for HBr on this face, so the barrier leaves out the products. With HBr as a gas they lie 3.23 eV above the reactants in rev-vdW-DF2, and 0.56 eV above this top, so freeing it takes at least that much more."]}, "run_times": ["a search for a fragment's poses with the learned potential PET-MAD (85 atoms): 507 s on 16 vCPUs (Intel Xeon).", "a search for a step's saddles with the learned potential PET-MAD (86 atoms): 1,023 s on 16 vCPUs (Intel Xeon).", "rev-vdW-DF2 search for a saddle and its ends in our DFT code, with the learned potential PET-MAD choosing the steps (86 atoms): 7,098 s on 16 vCPUs (Intel Xeon).", "rev-vdW-DF2 relaxation of a slab in our DFT code (80 atoms): 41 s on 16 vCPUs (AMD EPYC).", "rev-vdW-DF2 single point on a slab in our DFT code, with a search for lower electronic states, 3 runs (80 to 86 atoms): 29 to 700 s each on 16 vCPUs (AMD EPYC, Intel Xeon).", "r²SCAN+rVV10 single point on a slab in our DFT code, with a search for lower electronic states, 2 runs (80 to 86 atoms): 389 to 399 s each on 16 vCPUs (Intel Xeon).", "optB88-vdW single point on a slab in our DFT code, with a search for lower electronic states, 2 runs (80 to 86 atoms): 113 to 164 s each on 16 vCPUs (AMD EPYC, Intel Xeon).", "RPBE single point on a slab in our DFT code, with a search for lower electronic states, 2 runs (80 to 86 atoms): 51 to 54 s each on 16 vCPUs (AMD EPYC).", "searches for saddles and their ends with a learned potential, and not DFT (86 atoms): 27 s on one shared H100.", "rev-vdW-DF2 force constants of an adsorbate by finite differences in our DFT code (86 atoms): 2,956 s on 16 vCPUs (Intel Xeon)."]}